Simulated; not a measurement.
{"formula": "V4Al41", "space_group": "F-43m", "property": "relaxed structure and formation energy", "method": {"name": "r²SCAN", "program": "dft", "known_error": "On alloys and other crystals with few anions or none in our tests, it missed measured formation enthalpies by 0.05 eV per atom and volumes by 1.5% on average. Its competing phases and elements may have used any of our builds. Put on one zero, their energies agreed within 0.13 meV per atom in nine of ten, but about one magnetic run in fifty ended in another state."}, "notes": ["A learned potential took the relaxation's first steps, and DFT finished it. No distortion of lower symmetry was looked for, except any that an order of spins or orbitals brings, so the crystal may be unstable against one.", "The hull is built from a list of measured and predicted phases of these elements, in the same method. Most of those were relaxed by a learned potential and then loosely by DFT, which in a few left the potential's cell as it was.", "In our tests the cohesive energies of 22 transition metals missed by 0.4 eV per atom on average, and a compound carries its elements' errors in proportion.", "The states at the Fermi level are averaged over about 0.1 eV.", "A label such as Al1 counts that element's sites, in the structure's order.", "The formation energy is relative to bcc V and fcc Al.", "Our list of phases has no other structure of this formula, so none was compared.", "The relaxed crystal is itself among the listed phases, one from the Materials Project."], "values": {"formation_energy_eV_per_atom": -0.089, "energy_above_hull_meV_per_atom": 31, "cohesive_energy_eV_per_atom": 3.78, "band_gap_eV": 0.0, "states_at_fermi_level_per_eV_per_atom": 0.39, "unenhanced_sommerfeld_coefficient_mJ_per_K2_per_mol_of_atoms": 0.91, "density_g_per_cm3": 2.95, "volume_Å3_per_atom": 16.4, "magnetic_order": "none", "dimensions_of_bonding": 3, "is_polar": false, "nearest_neighbours_Å": {"V–Al": 2.54, "Al–Al": 2.66}, "neighbours": {"V": "12 Al (3 at 2.54, 3 at 2.55 and 6 at 2.80 Å) [icosahedron]", "Al1": "16 Al (4 at 3.07 and 12 at 3.14 Å)", "Al2": "13 Al (6 at 3.04 and 7 at 3.07 Å)", "Al3 and Al4": "2 V at 2.54 to 2.55 Å and 10 Al at 2.67 to 2.84 Å", "Al5": "11 Al at 2.66 to 3.14 Å and 1 V at 2.80 Å", "Al6": "10 Al at 2.66 to 3.07 Å and 1 V at 2.80 Å"}, "lowest_mixture_of_other_formulas": [{"formula": "Al", "share_of_atoms": 0.644}, {"formula": "VAl3", "space_group": "I4/mmm", "share_of_atoms": 0.356, "formation_energy_eV_per_atom": -0.336, "structure_is_from": "the Materials Project"}], "energy_above_that_mixture_meV_per_atom": 31}, "structure": {"cell": {"a": 14.344}, "sites": [["V", "16e", 0.3749, 0.3749, 0.3749], ["Al", "4a", 0, 0, 0], ["Al", "16e", 0.8762, 0.8762, 0.8762], ["Al", "24f", 0.3602, 0, 0], ["Al", "24g", 0.1105, 0.25, 0.25], ["Al", "48h", 0.0655, 0.0655, 0.1987], ["Al", "48h", 0.1846, 0.1846, 0.5514]], "relaxed_in": "r²SCAN", "before_relaxation": {"source": "a calculated one from the Materials Project", "space_group": "F-43m", "cell": {"a": 14.331}, "sites": [["V", "16e", 0.3749, 0.3749, 0.3749], ["Al", "4a", 0, 0, 0], ["Al", "16e", 0.8762, 0.8762, 0.8762], ["Al", "24f", 0.36, 0, 0], ["Al", "24g", 0.1103, 0.25, 0.25], ["Al", "48h", 0.0652, 0.0652, 0.1983], ["Al", "48h", 0.1848, 0.1848, 0.5516]]}}, "notes_on_the_results": {"notes": ["No lower state came from starting with parallel or opposed spins."]}, "run_times": {"relaxation_and_ground_state": ["The learned potential PET-OMat, first guess at the structure, which DFT may not use (45 atoms): 7 s on 4 vCPUs (Intel Xeon).", "r²SCAN single point (45 atoms, 16 k-points, spin-polarised): 34 s on 4 vCPUs (AMD EPYC).", "r²SCAN single point, 6 runs (light settings): from 9 s (45 atoms, 4×4×4 k-mesh) to 35 s (90 atoms, 32 k-points, spin-polarised) on 16 vCPUs (AMD EPYC), summing to 2.2 min.", "r²SCAN relaxation, 2 runs (45 atoms): 18 s (4×4×4 k-mesh, 5 steps) and 21 s (5×5×5 k-mesh, 4 steps) on 16 vCPUs (AMD EPYC).", "r²SCAN single point with band energies (45 atoms, 4×4×4 k-mesh, bands at 32 k-points): 29 s on 16 vCPUs (AMD EPYC).", "Together these used 57 vCPU-minutes."]}}